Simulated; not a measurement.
{"formula": "TaPtCuZn", "space_group": "F-43m", "property": "Bader charges", "method": {"name": "r²SCAN, with Bader's analysis of the density", "program": "our DFT code", "known_error": "In our tests on over 100 crystals, our DFT code's and VASP's mean charges of an element differed by 0.01 e in the median, and by about 0.3 e at most, in perchlorates, where our DFT code's match a calculation with all the electrons."}, "notes": ["A Bader charge is not an oxidation state: in a salt it's usually smaller, and in an alloy it also counts how the atoms share the space.", "Our own script averages the atoms' charges, and gives any maximum of the density on a bond between two like atoms of a non-metal or metalloid to those atoms.", "Electrons between the atoms, as in an electride, count as an atom's unless the density has a maximum there.", "The values leave out spin–orbit coupling."], "structure": {"cell": {"a": 6.165}, "sites": [["Ta", "4a", 0, 0, 0], ["Pt", "4c", 0.25, 0.25, 0.25], ["Cu", "4d", 0.75, 0.75, 0.75], ["Zn", "4b", 0.5, 0.5, 0.5]], "relaxed_in": "r²SCAN", "starting_structure": "a calculated one from the Open Quantum Materials Database"}, "values": {"mean_charges_e": {"Ta": 1.47, "Pt": -1.56, "Cu": -0.23, "Zn": 0.31}, "mean_basin_volumes_Å3": {"Ta": 13.4, "Pt": 20.8, "Cu": 12.7, "Zn": 11.7}}, "ground_state": {"method": "r²SCAN", "program": "our DFT code", "energy_above_hull_meV_per_atom": 64, "magnetic_order": "none"}, "run_times": {"this_property": ["Our DFT code, r²SCAN single point with Bader charges (4 atoms, 15×15×15 k-mesh): 26 s on 4 vCPUs (AMD EPYC)."]}}